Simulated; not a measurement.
{"formula": "HgTe", "space_group": "F-43m", "property": "shifts of the vibrations at Γ with pressure", "method": {"name": "harmonic modes at Γ, from force constants by displacements in r²SCAN+rVV10, in cells with 2% less and more volume, with the shape and atoms relaxed", "program": "The DFT code, with our own scripts for the modes and their slopes", "known_error": "In our only test on a metal, Sb, the slope was nearly twice the measured one, while in 14 insulators without moments, half of 62 measured slopes, all under 10 cm⁻¹ per GPa, were met within 0.4."}, "notes": ["A Grüneisen parameter is −d ln ν/d ln V, and a slope is that times the frequency over the bulk modulus, both at zero pressure and 0 K.", "In our tests, two codes' Grüneisen parameters differed by up to 0.15 for lines above 170 cm⁻¹, and mostly by up to 0.4 for those from 90 to 150, and none under 90 was compared. For a line near 90 cm⁻¹ that pressure softens fast, they were −5.9 and −4.4.", "The k-points can move a metal's low modes far: in our tests a denser mesh raised one by half in one metal, and made a large imaginary one real in another.", "The values leave out spin–orbit coupling."], "caution": "Some of these results are doubtful; see the notes after them.", "structure": {"cell": {"a": 6.526}, "sites": [["Hg", "4a", 0, 0, 0], ["Te", "4c", 0.25, 0.25, 0.25]], "relaxed_in": "r²SCAN+rVV10", "starting_structure": "a measured one from the Crystallography Open Database"}, "values": {"highest_mode_slope_cm-1_per_GPa": 6.0, "highest_mode_gruneisen_parameter": 2.5, "least_gruneisen_parameter_of_modes_from_50_cm-1": 2.5, "modes": [{"frequency_cm-1": 106, "symmetry": "T2", "allowed_in": "Raman and infrared", "gruneisen_parameter": 2.5, "slope_cm-1_per_GPa": 6.0, "kinetic_energy_and_motion": "Te 61%, Hg 39%"}], "bulk_modulus_GPa": 43}, "measured": ["The measured highest Raman-active phonon that isn't an LO mode is 116 cm⁻¹, the TO mode, at 1.6 K, by Raman spectroscopy (quoted by Cardona et al., arXiv:0908.2634, 2009).", "A measured frequency includes anharmonicity, which a harmonic one leaves out, and a mode that the measurement doesn't see can lie higher.", "Measured: bulk modulus 42.3 GPa (zincblende).", "Measured: bulk modulus 43.7 GPa (single crystal, 290 K, from measured single-crystal stiffnesses)."], "ground_state": {"method": "r²SCAN+rVV10", "program": "dft", "energy_above_hull_meV_per_atom": 0, "magnetic_order": "none"}, "notes_on_the_results": {"notes": ["If it's really a metal, free electrons largely hide the infrared lines.", "A separate calculation of its harmonic spectrum, by frozen waves, found no imaginary mode at its own wavevectors.", "The remaining notes are on the crystal's structure and ground state.", "The ground state's bands, in r²SCAN+rVV10, touch or overlap only slightly, and that functional can close a real gap."]}, "run_times": {"this_property": ["r²SCAN+rVV10 relaxation in a fixed cell, 3 runs (2 atoms, 15×15×15 k-mesh, 1 step): 14 to 15 s each on 4 vCPUs (Intel Xeon), summing to 44 s.", "r²SCAN+rVV10 finite-difference Γ-point phonons with their ground state, 3 runs (2 atoms, 14×14×14 k-mesh): 16 to 33 s each on 16 vCPUs, summing to 68 s.", "Together these used 21 vCPU-minutes."]}}